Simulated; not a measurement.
{"formula": "Cu2CdSiSe3S", "space_group": "Cm", "property": "electronic permittivity and Born charges", "method": {"name": "HSE06 perturbation theory, with the ions held, on the structure from r²SCAN", "program": "dft", "known_error": "In our tests of HSE06 on 19 crystals without moments, the electronic permittivity was typically 2% from the measured one, and at worst 35% too low."}, "notes": ["Those differ slightly, which adds to the error of any difference between the runs, and can by itself fail a check.", "The indices and the reflectance, at normal incidence, hold well below the gap and above the vibrations, and the polarisability is by Clausius and Mossotti's relation. A single permittivity is a mean over directions, and the single index and the reflectance follow from the mean electronic permittivity. The principal indices are listed lowest first, and the birefringence is their spread.", "Tensors have x along a and y in the plane of a and b, and a Born tensor is that of the atom at its site's listed position, with a row for each direction of the field. An element's sites are numbered in the structure's order.", "The structure's stability wasn't tested in HSE06.", "The remaining notes are on the crystal's structure and ground state.", "r²SCAN puts Cu's and Ag's filled d levels too high, so such a compound's gap is typically 0.6 to 1.1 eV too narrow, and can close."], "caution": "Some of these results are doubtful; see the notes after them.", "structure": {"cell": {"a": 7.996, "b": 8.022, "c": 6.658, "beta": 126.3}, "sites": [["Cu", "4b", 0, 0.2357, 0], ["Cd", "2a", 0.4883, 0, 0.4791], ["Si", "2a", 0.9994, 0, 0.4806], ["Se", "2a", 0.6423, 0, 0.2172], ["Se", "4b", 0.1274, 0.2235, 0.7484], ["S", "2a", 0.0897, 0, 0.2321]], "relaxed_in": "r²SCAN", "starting_structure": "a calculated one from the Open Quantum Materials Database"}, "values": {"electronic_permittivity": 6.89, "refractive_index": 2.63, "principal_refractive_indices": [2.596, 2.633, 2.646], "birefringence": 0.05, "reflectance_below_the_gap": 0.201, "electronic_polarisability_Å3_per_formula_unit": 27.2, "electronic_permittivity_tensor": [[6.77, 0, 0.07], [0, 7.0, 0], [0.07, 0, 6.9]], "born_charges_e": [{"site": "Cu", "mean": 0.87, "tensor": [[0.9, -0.1, 0.03], [0.07, 0.83, 0.07], [0.04, 0.12, 0.88]]}, {"site": "Cd", "mean": 2.38, "tensor": [[2.65, 0, -0.05], [0, 2.65, 0], [-0.01, 0, 1.84]]}, {"site": "Si", "mean": 2.73, "tensor": [[2.68, 0, 0.02], [0, 2.65, 0], [-0.02, 0, 2.85]]}, {"site": "Se1", "mean": -1.66, "tensor": [[-2.29, 0, -0.26], [0, -1.16, 0], [-0.24, 0, -1.52]]}, {"site": "Se2", "mean": -1.65, "tensor": [[-1.07, -0.05, -0.05], [0, -2.29, -0.23], [-0.06, -0.22, -1.57]]}, {"site": "S", "mean": -1.9, "tensor": [[-2.7, 0, 0.33], [0, -1.22, 0], [0.3, 0, -1.78]]}]}, "ground_state": {"method": "r²SCAN", "program": "dft", "energy_above_hull_meV_per_atom": 7, "magnetic_order": "none"}, "notes_on_the_results": {"notes": ["Where the gap without exact exchange is narrow or closed, as it is here, HSE06's electronic permittivity can be far off."]}, "run_times": {"this_property": ["HSE06 single point (8 atoms, 60 k-points): 24 s on 16 vCPUs (AMD EPYC).", "HSE06 DFPT permittivity and Born charges with their ground state (8 atoms, 60 k-points): 15 min on 16 vCPUs (AMD EPYC).", "HSE06 DFPT permittivity and Born charges with their ground state (8 atoms, 180 k-points, 6×6×6 k-mesh for the field's response in a reduced basis, 10×10×10 k-mesh for the sum of the electric susceptibility, 18-point k-mesh for the exact exchange in that response): 21 min on 32 vCPUs (AMD EPYC).", "r²SCAN DFPT permittivity and Born charges with their ground state (8 atoms, 60 k-points): 85 s on 16 vCPUs (AMD EPYC).", "r²SCAN DFPT permittivity and Born charges with their ground state (8 atoms, 128 k-points, 432-point k-mesh for the density and further k-points of its own for the field's response): 93 s on 16 vCPUs (AMD EPYC).", "Together these used 16 vCPU-hours."]}}